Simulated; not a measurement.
{"material": "amorphous SiO₂/largely crystalline HfO₂ with an oxide layer of 75% Sc and 25% Mg", "family": "dipole layers between amorphous silica and largely crystalline hafnia", "design": {"dopant": "Mg", "codopant": "Sc", "share": 75}, "added_cations_1e14_per_cm2": {"Mg": 1.81, "Sc": 5.44}, "method": "Learned potentials made this structure. NEP89 quenched the two films, and PET-MAD relaxed them, and then, with every mass set to 25 u, melted the middle of the stack at 5000 K, held it at 3200 K for 4.5 ps, cooled it to 1400 K in 9 ps and then to 100 K, and relaxed it. r²SCAN at 500 eV (PAW, Γ point, dipole correction) then relaxed it for up to 12 steps, towards 0.12 eV/Å. Atoms tagged 0 stayed where the potentials put them, and those tagged 2 moved as one body. The undoped stacks' and crystalline oxides' values were calculated beforehand in the DFT code, with the same PAW files. A threshold shift is the vacuum step of a blank, which is the same stack with a layer of HfO₂, less this stack's.", "check_against_measurements": "This method missed its check: for six elements, differences between mean shifts were 0.32 V off, where 0.25 was allowed and predicting no change gives 0.44. That supports a large change's direction, and not its size. The other quantities are unchecked. Measured with Sc alone, in other stacks: −0.05 V for a whole film of its oxide, with fixed charge taken out (Adachi et al., ECS Transactions 11(4), 157, 2007).", "limits": "There is no silicon channel, gate metal or fixed charge, and the layer was put at the interface by hand. The potentials have no explicit long-range electrostatics. PET-MAD's energies favour large dipoles more than r²SCAN's do, so it probably exaggerates differences between layers. The slab's free faces can set its gap. The melt's height is fixed by an assumed volume for each oxide, which the added thickness mostly repeats.", "note": "This is one small glass. Its step scatters from glass to glass by 0.6 to 1.2 V, depending on the layer, so only the mean of many is a prediction. A state's shares are as the DFT code divides it among the atoms, and another division would give other shares.", "zero_of_the_shifts": "The blank only adds HfO₂ to HfO₂, which should shift nothing, yet its vacuum step lies 0.26 ± 0.05 V from that of the stack with no layer, for an unknown cause. So the zero of these shifts is unsure by about that much, and those from the blank were mostly more negative than the measured ones. This layer's mean shift is negative from the blank and positive from the stack with no layer, so the calculation doesn't show which way it moves a threshold.", "threshold_shift_of_all_cells_V": {"mean": -0.183, "standard_error": 0.07, "cells": 128, "mean_from_the_stack_with_no_layer": 0.082}, "r2SCAN": {"vacuum_step_hafnia_less_silica_eV": -1.13, "slab_gap_eV": 4.106, "highest_filled_state_shares": {"Si": 0.04, "O": 0.95, "Hf": 0.0, "Mg": 0.02, "Sc": 0.0}, "lowest_empty_state_shares": {"Si": 0.01, "O": 0.26, "Hf": 0.17, "Mg": 0.0, "Sc": 0.56}, "threshold_shift_V": -0.111, "largest_force_left_eV_per_angstrom": 0.103, "dopants": {"Mg": {"effective_coordination_number": 3.79, "oxygen_bond_angstrom": 1.969, "share_of_its_oxygens_on_Si": 0.88, "share_of_its_oxygens_on_Hf": 0.25}, "Sc": {"effective_coordination_number": 4.82, "oxygen_bond_angstrom": 2.086, "share_of_its_oxygens_on_Si": 0.44, "share_of_its_oxygens_on_Hf": 0.7}}, "Si_O_Si_bridges": 41, "oxygens_on_one_Si": 14, "O_O_bonds": 0}, "structure_from_the_learned_potentials": {"cell_angstrom": [10.5, 10.5, 29.0], "elements": "Si Si O O O O Si Si O Si Si Si O O Si O O O O O Si Si Si O Si Si O O Si Si O Si O O O O O Si Si O O O O O O O O O O O Si O Si O O O Si O O O Si O O O O O O O O Si Si O O O O O Hf Hf Hf O O O Hf O O O O O Hf O Hf O Hf O O O O Hf O O Hf O Hf Hf Hf O O Hf Hf O Hf O O O O O Hf O O O O O Hf Hf Hf O Hf O Hf O O O O O O Hf O O O O O Hf O Hf Mg Sc O O Sc O Sc Sc Mg O O Sc O O Sc O O O O", "tags": "1110111010001000001010101001111100010000111001100100101001011110011001011121111112121222212121211222122211121122221211122121211222111122222211211111111111111111111", "positions_angstrom": [[1.459, 9.748, 12.71], [8.042, 1.137, 9.437], [1.92, 5.71, 9.828], [2.651, 1.291, 7.487], [1.714, 8.265, 13.292], [7.96, 10.355, 12.49], [4.503, 8.346, 12.682], [8.625, 1.405, 6.378], [8.275, 7.971, 13.419], [2.862, 2.906, 7.418], [1.826, 6.92, 8.77], [10.411, 3.842, 6.328], [4.31, 6.916, 13.456], [6.499, 3.457, 7.651], [7.624, 4.631, 7.695], [4.256, 3.054, 6.496], [7.015, 5.874, 6.871], [8.949, 10.359, 5.955], [6.038, 8.698, 12.488], [7.37, 8.236, 5.829], [9.405, 0.477, 11.914], [3.783, 0.12, 7.524], [2.591, 4.307, 10.198], [3.461, 9.398, 6.493], [7.575, 8.741, 12.158], [7.291, 8.768, 9.036], [8.755, 1.414, 8.021], [5.782, 1.47, 14.632], [9.037, 3.271, 12.956], [7.578, 4.066, 10.616], [9.773, 1.845, 12.644], [6.462, 2.966, 14.67], [2.096, 7.242, 5.624], [6.136, 8.044, 8.145], [7.091, 1.838, 5.891], [3.572, 2.072, 12.718], [9.135, 4.276, 7.24], [0.604, 6.722, 6.112], [6.324, 7.329, 6.682], [3.176, 3.6, 8.876], [1.63, 0.381, 13.902], [10.392, 9.788, 12.299], [7.402, 2.454, 10.137], [7.843, 4.937, 9.259], [9.776, 2.42, 5.746], [7.725, 8.282, 10.588], [1.729, 8.32, 9.584], [1.421, 3.504, 6.911], [3.222, 7.095, 7.947], [8.933, 4.083, 11.573], [3.409, 7.758, 6.469], [8.639, 8.682, 8.076], [8.456, 8.229, 15.052], [4.869, 7.239, 5.96], [3.937, 8.322, 11.141], [10.0, 7.893, 5.846], [8.78, 8.806, 6.428], [2.258, 10.188, 11.342], [7.026, 10.352, 9.283], [6.418, 4.71, 11.436], [2.765, 3.408, 12.399], [5.439, 4.217, 14.426], [1.664, 3.332, 11.154], [5.224, 0.85, 7.3], [3.758, 9.966, 8.986], [9.743, 3.952, 14.238], [3.707, 4.46, 11.414], [0.204, 5.249, 5.491], [0.657, 6.54, 7.729], [2.942, 9.231, 10.215], [5.748, 2.313, 6.779], [9.289, 0.627, 10.338], [3.816, 4.53, 17.386], [6.228, 2.425, 19.856], [7.892, 2.459, 23.504], [7.53, 2.811, 13.435], [0.45, 0.118, 15.612], [5.051, 4.307, 19.322], [4.834, 7.727, 19.378], [3.612, 9.44, 19.647], [0.732, 9.404, 19.815], [2.642, 5.964, 23.497], [10.105, 7.512, 19.446], [10.333, 2.462, 23.446], [8.578, 8.202, 18.442], [7.894, 5.958, 23.499], [2.635, 9.463, 23.501], [10.287, 7.714, 21.49], [9.038, 7.711, 23.076], [0.888, 2.125, 16.309], [6.451, 9.459, 21.976], [0.765, 2.388, 19.845], [9.039, 0.708, 23.078], [1.04, 5.962, 19.818], [7.564, 4.206, 21.687], [9.26, 2.695, 18.252], [3.409, 7.742, 17.816], [3.785, 0.71, 23.077], [5.037, 0.709, 21.492], [7.566, 0.706, 21.69], [2.621, 2.601, 17.51], [5.038, 7.708, 21.49], [3.785, 7.712, 23.074], [3.788, 4.211, 23.078], [10.134, 0.777, 19.301], [7.46, 9.377, 15.681], [8.274, 0.451, 18.764], [1.202, 5.964, 21.97], [7.119, 9.492, 17.888], [6.088, 7.715, 17.761], [6.452, 5.958, 21.975], [7.565, 7.71, 21.688], [5.037, 4.209, 21.493], [10.289, 0.71, 21.491], [6.153, 9.45, 19.772], [10.334, 5.963, 23.444], [2.414, 5.967, 18.081], [0.379, 10.46, 17.642], [3.011, 0.673, 17.993], [2.315, 7.714, 21.682], [2.317, 0.713, 21.685], [2.166, 9.386, 16.056], [6.451, 2.456, 21.977], [9.608, 3.073, 16.045], [1.199, 9.463, 21.971], [1.436, 4.151, 18.069], [4.655, 0.732, 19.38], [10.329, 9.463, 23.446], [1.202, 2.462, 21.973], [2.64, 2.463, 23.502], [9.809, 4.913, 16.99], [6.597, 4.318, 18.051], [6.251, 6.1, 19.848], [3.803, 2.645, 19.241], [5.076, 9.459, 23.444], [9.039, 4.207, 23.074], [5.082, 2.459, 23.45], [5.084, 5.963, 23.45], [7.887, 9.459, 23.509], [2.316, 4.212, 21.687], [3.753, 5.92, 19.585], [10.313, 4.206, 19.224], [10.288, 4.208, 21.488], [2.154, 9.346, 18.125], [7.512, 0.503, 14.479], [3.77, 1.001, 14.291], [2.451, 4.271, 13.699], [8.4, 6.844, 15.89], [3.574, 4.498, 15.282], [0.773, 7.442, 17.766], [10.464, 6.553, 16.079], [7.22, 2.302, 18.1], [5.118, 5.236, 12.62], [7.436, 2.976, 16.01], [9.214, 1.094, 15.319], [2.821, 7.92, 14.843], [2.136, 6.168, 15.847], [4.006, 9.457, 13.782], [7.485, 6.174, 18.067], [5.876, 0.696, 17.748], [3.454, 2.515, 15.709], [8.996, 5.784, 19.404], [10.02, 8.706, 15.296]]}, "structure_after_r2SCAN": {"cell_angstrom": [10.5, 10.5, 29.0], "elements": "Si Si O O O O Si Si O Si Si Si O O Si O O O O O Si Si Si O Si Si O O Si Si O Si O O O O O Si Si O O O O O O O O O O O Si O Si O O O Si O O O Si O O O O O O O O Si Si O O O O O Hf Hf Hf O O O Hf O O O O O Hf O Hf O Hf O O O O Hf O O Hf O Hf Hf Hf O O Hf Hf O Hf O O O O O Hf O O O O O Hf Hf Hf O Hf O Hf O O O O O O Hf O O O O O Hf O Hf Mg Sc O O Sc O Sc Sc Mg O O Sc O O Sc O O O O", "tags": "1110111010001000001010101001111100010000111001100100101001011110011001011121111112121222212121211222122211121122221211122121211222111122222211211111111111111111111", "positions_angstrom": [[1.343, 9.449, 12.565], [8.042, 1.13, 9.43], [1.924, 5.721, 9.844], [2.651, 1.291, 7.487], [1.534, 7.912, 13.002], [7.88, 10.146, 12.42], [4.414, 8.112, 12.582], [8.625, 1.405, 6.378], [8.094, 7.601, 13.18], [2.862, 2.906, 7.418], [1.826, 6.92, 8.77], [10.411, 3.842, 6.328], [4.224, 6.644, 13.266], [6.499, 3.457, 7.651], [7.624, 4.631, 7.695], [4.256, 3.054, 6.496], [7.015, 5.874, 6.871], [8.949, 10.359, 5.955], [5.916, 8.665, 12.494], [7.37, 8.236, 5.829], [9.311, 0.337, 11.902], [3.783, 0.12, 7.524], [2.495, 4.263, 10.165], [3.461, 9.398, 6.493], [7.439, 8.562, 12.064], [7.291, 8.768, 9.036], [8.755, 1.414, 8.021], [5.608, 1.099, 14.216], [8.931, 3.153, 12.913], [7.563, 4.042, 10.59], [9.664, 1.708, 12.654], [6.26, 2.583, 14.413], [2.096, 7.242, 5.624], [6.136, 8.044, 8.145], [7.091, 1.838, 5.891], [3.356, 1.771, 12.462], [9.135, 4.276, 7.24], [0.604, 6.722, 6.112], [6.324, 7.329, 6.682], [3.176, 3.6, 8.876], [1.489, 0.002, 13.82], [10.276, 9.603, 12.194], [7.39, 2.44, 10.111], [7.843, 4.937, 9.259], [9.776, 2.42, 5.746], [7.613, 8.146, 10.515], [1.68, 8.336, 9.52], [1.421, 3.504, 6.911], [3.222, 7.095, 7.947], [8.909, 4.032, 11.57], [3.409, 7.758, 6.469], [8.639, 8.682, 8.076], [8.225, 7.699, 14.827], [4.869, 7.239, 5.96], [3.917, 8.184, 11.02], [10.0, 7.893, 5.846], [8.78, 8.806, 6.428], [2.218, 10.043, 11.319], [7.026, 10.352, 9.283], [6.366, 4.677, 11.361], [2.537, 3.108, 12.235], [5.177, 3.809, 14.285], [1.495, 3.217, 10.944], [5.224, 0.85, 7.3], [3.758, 9.966, 8.986], [9.581, 3.758, 14.286], [3.546, 4.258, 11.442], [0.204, 5.249, 5.491], [0.657, 6.54, 7.729], [2.938, 9.168, 10.158], [5.748, 2.313, 6.779], [9.264, 0.586, 10.335], [3.465, 3.93, 17.186], [5.847, 1.77, 19.567], [7.49, 1.814, 23.214], [7.384, 2.753, 13.254], [0.177, -0.47, 15.38], [4.663, 3.682, 19.043], [4.463, 7.091, 19.096], [3.243, 8.815, 19.383], [0.35, 8.762, 19.529], [2.24, 5.319, 23.208], [9.74, 6.879, 19.142], [9.932, 1.817, 23.157], [8.212, 7.545, 18.137], [7.492, 5.313, 23.209], [2.234, 8.818, 23.211], [9.886, 7.07, 21.2], [8.637, 7.066, 22.786], [0.591, 1.528, 16.083], [6.05, 8.814, 21.686], [0.404, 1.768, 19.551], [8.638, 0.063, 22.789], [0.661, 5.319, 19.536], [7.163, 3.561, 21.397], [8.919, 2.037, 17.979], [3.051, 7.122, 17.559], [3.384, 0.065, 22.787], [4.636, 0.064, 21.202], [7.165, 0.062, 21.401], [2.271, 1.998, 17.27], [4.636, 7.063, 21.2], [3.384, 7.067, 22.784], [3.386, 3.566, 22.788], [9.766, 0.153, 19.03], [7.183, 8.794, 15.48], [7.914, -0.187, 18.488], [0.8, 5.319, 21.681], [6.758, 8.84, 17.632], [5.734, 7.061, 17.486], [6.05, 5.313, 21.686], [7.164, 7.065, 21.399], [4.636, 3.564, 21.204], [9.887, 0.065, 21.201], [5.782, 8.818, 19.489], [9.933, 5.318, 23.154], [2.037, 5.37, 17.819], [0.042, 9.868, 17.383], [2.663, 0.051, 17.712], [1.914, 7.069, 21.392], [1.915, 0.068, 21.395], [1.824, 8.763, 15.824], [6.049, 1.811, 21.687], [9.313, 2.46, 15.894], [0.798, 8.819, 21.681], [1.046, 3.55, 17.744], [4.291, 0.098, 19.087], [9.928, 8.819, 23.156], [0.801, 1.817, 21.683], [2.239, 1.818, 23.212], [9.339, 4.334, 16.897], [6.226, 3.669, 17.791], [5.87, 5.457, 19.562], [3.425, 2.012, 18.999], [4.675, 8.814, 23.154], [8.637, 3.562, 22.784], [4.681, 1.814, 23.16], [4.683, 5.318, 23.16], [7.485, 8.814, 23.219], [1.915, 3.567, 21.397], [3.367, 5.305, 19.339], [9.941, 3.609, 18.96], [9.887, 3.563, 21.198], [1.796, 8.726, 17.869], [7.187, -0.039, 14.38], [3.565, 0.646, 14.015], [2.087, 3.805, 13.582], [8.118, 6.246, 15.519], [3.289, 3.974, 15.114], [0.39, 6.77, 17.464], [10.095, 5.743, 15.722], [6.852, 1.653, 17.828], [5.026, 4.966, 12.562], [7.17, 2.404, 15.78], [8.926, 0.536, 15.1], [2.548, 7.405, 14.583], [1.864, 5.604, 15.588], [3.77, 9.095, 13.706], [7.139, 5.511, 17.842], [5.522, 0.064, 17.443], [3.208, 1.977, 15.513], [8.609, 5.169, 19.224], [9.77, 8.147, 15.086]]}, "run_times": ["melt and quench of 2 cells with the learned potential PET-MAD, 64 runs (163 atoms): 2,967 to 6,470 s each on 4 vCPUs (AMD EPYC, Intel Xeon).", "r²SCAN relaxation, 128 runs (163 atoms): 99 to 826 s each on 16 vCPUs (AMD EPYC, Intel Xeon).", "HSE06 single point, 4 runs (163 atoms): 669 to 952 s each on 16 vCPUs (Intel Xeon)."]}